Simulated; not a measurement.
{"formula": "Y2Ir3Si", "space_group": "R-3m", "property": "electric field gradients and quadrupole couplings", "method": {"name": "r²SCAN", "program": "dft", "known_error": "These runs use's own PAW data, which differ from the ground state's."}, "notes": ["The gradients are for atoms at rest. Vzz is the tensor's principal value of largest size. A coupling is the size of eQVzz/h, for the isotope's tabulated quadrupole moment Q (Stone, IAEA, INDC(NDS)-0833, 2021).", "Spin–orbit coupling is left out, which can move the gradients at and beside Ir. In our tests it moved some heavy elements' by next to nothing, and Bi's in Bi₂Se₃ by over half."], "caution": "Some of these results are doubtful; see the notes after them.", "structure": {"cell": {"a": 5.536, "c": 11.758}, "sites": [["Y", "6c", 0, 0, 0.374], ["Ir", "9d", 0.5, 0, 0.5], ["Si", "3a", 0, 0, 0]], "relaxed_in": "r²SCAN", "starting_structure": "a calculated one, made by putting other elements into a structure from the Materials Project or the Crystallography Open Database and relaxing it with the learned potential PET-OMat"}, "values": {"sites": {"Y": {"Vzz_1e21_V_per_m2": 2.88, "asymmetry": 0.0}, "Ir": {"Vzz_1e21_V_per_m2": 23.2, "asymmetry": 0.89, "Vzz_axis": "along c", "isotope": "191Ir", "quadrupole_coupling_size_MHz": 458, "highest_NQR_line_MHz": 258}, "Si": {"Vzz_1e21_V_per_m2": -1.91, "asymmetry": 0.0}}}, "ground_state": {"method": "r²SCAN", "program": "dft", "energy_above_hull_meV_per_atom": 22, "magnetic_order": "none"}, "notes_on_the_results": {"notes": ["By Löwdin's projections in the DFT code, Ir's d orbitals hold 8.08 electrons, and dxy + dx²−y² − (dxz + dyz)/2 − dz² is −0.11, with z along the axis of Vzz. These counts move charge from anions to cations, so they compare only between sites with like neighbours, and to about 0.03 electron. A positive imbalance makes Vzz more positive, but uneven p orbitals, which aren't counted, often outweigh it.", "The gradient at Ir is less sure than the known error says.", "At Y and Si, a coarser mesh of k-points may change the gradient by up to a quarter, or by 0.04 × 10²¹ V/m² where it is small.", "Where the asymmetry is near 1, Vzz's sign and axis say little.", "The remaining notes are on the crystal's structure and ground state.", "Learned potentials relaxed some other structures of this formula and put them higher, and DFT didn't calculate them, so one may still be lower."]}, "run_times": {"this_property": ["r²SCAN single point with electric field gradients (6 atoms, 16×16×16 k-mesh): 88 s on 4 vCPUs (Intel Xeon).", "r²SCAN single point with electric field gradients on a coarser k-mesh as a check (6 atoms, 13×13×13 k-mesh): 18 s on 4 vCPUs (Intel Xeon).", "r²SCAN single point (6 atoms, 10×10×10 k-mesh): 15 s on 4 vCPUs (AMD EPYC).", "Together these used 8.1 vCPU-minutes."]}}